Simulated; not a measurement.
{"material": "Pnma MoGe₂(101) on P6₃/mmc NbSe₂(0001)", "family": "joints between two conductors", "design": {"substrate": "NbSe2", "film": "MoGe2", "fit": 1}, "method": "One abrupt interface between two stoichiometric slabs in vacuum, at 0 K, with the film strained to the substrate. Indices are on the axes of each space group's standard setting. Each crystal was relaxed beforehand in r²SCAN+rVV10 in VASP. The learned potential PET-MAD ranked its faces and endings, and with D3 chose the arrangement, and but for magnetic metals and some other magnets set the film's thinning and inner displacements and each slab's far face, which DFT holds as they are. r²SCAN+rVV10 in our DFT code (PAW, 480 eV, dipole correction) relaxed up to 6 Å on each side of the interface, and the same atoms of each slab alone, for up to three pairs of endings. The values are those of the pair with the highest work of separation less the cost of its two cuts, which is the potential's less what the bare slabs gain in DFT.", "check_against_measurements": {"summary": "The works were compared with published values for 30 pairs. The 6 pairs of solid elements, whose values rest on estimated surface energies, were 0.27 J/m² off (root mean square), but the 24 of a metal on a carbide, nitride or boride, mostly measured as liquid drops and then raised by 28% (the median by which the solid metals' calculated surface energies exceed their liquids' measured surface tensions), were 1.3 J/m² too high on average, and their differences hardly beat predicting none (1.15 against 1.26 J/m²). The work functions of 41 faces, nearly all of elements, were 0.31 eV off, and 0.11 eV too low on average. Works between other compounds, and the distance, are unchecked. About a fifth of the library was added after this comparison: most of its magnets, ordered alloys and semimetals, every crystal of over 24 atoms, and those with Pr, Nd or a noble gas.", "properties": {"work of separation": {"bar": "missed, with an error in a change of 1.18 J/m², against a bar of 0.45 and 1.44 for predicting no change", "least_change_taken_as_resolved": "1.45 J/m²"}, "contact potential": {"bar": "missed, with an error in a change of 0.41 eV, against a bar of 0.30 and 0.82 for predicting no change", "least_change_taken_as_resolved": "0.45 eV"}}}, "warnings": ["Nothing tests how far the two crystals would react in time, or whether this interface could be grown. Other faces, endings or oxygen contents can give very different values."], "substrate": {"formula": "NbSe2", "space_group": "P6_3/mmc", "lattice_lengths_A": [3.467, 3.467, 12.687], "face": "(0001)", "cells_in_the_ending": 1, "outer_planes_before_relaxing": "Se, Nb at 1.7 Å", "on_the_relaxed_bare_face": "each element's outermost atom lies at a depth of 0.0 Å for Se and 1.7 Å for Nb", "bare_work_function_eV": 5.79}, "film": {"formula": "MoGe2", "space_group": "Pnma", "lattice_lengths_A": [6.334, 3.451, 8.56], "face": "(101)", "cells_in_the_ending": 1, "outer_planes_before_relaxing": "MoGe, Ge at 0.6 Å, Ge at 1.3 Å, MoGe at 1.8 Å", "on_the_relaxed_bare_face": "each element's outermost atom lies at a depth of 0.0 Å for Mo and 0.1 Å for Ge", "note": "The lattice lengths are the unstrained crystal's, and the bare levels the strained film's.", "bare_work_function_eV": 4.63}, "fit": "2 cells of MoGe₂(101) on 7 of NbSe₂(0001), with [010] along [11-20], in 72.9 Å² and 114 atoms; the film is strained by +3.8% and −4.5% in the plane and +0.6% along its normal", "values": {"work_of_separation_J_per_m2": 1.24, "shortest_distance_across_A": 2.5, "contact_potential_eV": -1.16}, "standard_errors": {}, "definitions": {"work_of_separation_J_per_m2": "The energy to part the interface into two relaxed slabs, with the film still strained.", "shortest_distance_across_A": "The shortest distance between an atom of the substrate and one of the film.", "contact_potential_eV": "The film's work function less the substrate's, on the bare faces that join."}, "search": ["the learned potential PET-MAD, with D3's dispersion, relaxed 48 placings of 3 pairs of endings, and has a work of separation of 1.44 J/m² for this one", "NbSe₂ ends, before relaxing and in one cell of its face, in Se, Nb at 1.7 Å", "MoGe₂ ends, before relaxing and in one cell of its face, in MoGe, Ge at 0.6 Å, Ge at 1.3 Å, MoGe at 1.8 Å"], "other_endings": ["in the same DFT with MoGe₂ ending in Ge, MoGe at 0.6 Å, MoGe at 1.4 Å, Ge at 2.0 Å, which ranks 0.21 J/m² behind: contact potential −1.12 eV and work of separation 1.07 J/m², with a bare work function of 4.67 eV for MoGe₂ and Ge–Se nearest across (its joined cell's furthest atom, of Ge, moved 0.40 Å)", "in the same DFT with MoGe₂ ending in Ge, MoGe at 0.5 Å, MoGe at 1.3 Å, Ge at 1.8 Å, which ranks 0.29 J/m² behind: contact potential −1.12 eV and work of separation 0.99 J/m², with a bare work function of 4.67 eV for MoGe₂ and Ge–Se nearest across (its joined cell's furthest atom, of Ge, moved 1.51 Å; less sure, for a rearranged joined cell and a rearranged bare slab)"], "bonding": "shortest distance across 2.50 Å (Mo–Se, the film's atom first); contacts within 1.17 times their covalent radii and 0.7 Å of both atoms' shortest: Mo–Se 5.5 per nm² at 2.50–2.85 Å, Ge–Se 2.7 per nm² at 2.58–2.72 Å", "structure": {"cell_A": [[3.467, 0.0, 0.0], [-1.733, 21.015, 0.0], [0.0, 0.0, 40.32]], "symbols": "Se Nb Se Se Nb Se Se Nb Se Se Nb Se Se Nb Se Se Nb Se Se Nb Se Se Nb Se Se Nb Se Se Nb Se Se Nb Se Se Nb Se Se Nb Se Se Nb Se Ge Mo Ge Ge Ge Mo Mo Ge Ge Ge Mo Ge Ge Mo Ge Ge Ge Mo Mo Ge Ge Ge Mo Ge Ge Mo Ge Ge Ge Mo Mo Ge Ge Ge Mo Ge Ge Mo Ge Ge Ge Mo Mo Ge Ge Ge Mo Ge Ge Mo Ge Ge Ge Mo Mo Ge Ge Ge Mo Ge Ge Mo Ge Ge Ge Mo Mo Ge Ge Ge Mo Ge", "substrate_atoms": 42, "positions_from_the_learned_potential_A": [[-0.01, 2.0, 7.14], [3.46, 0.0, 8.81], [-0.01, 2.01, 10.45], [1.83, 0.85, 13.41], [-1.64, 20.91, 15.12], [1.86, 1.07, 16.61], [1.72, 5.0, 7.14], [1.73, 3.0, 8.81], [1.73, 5.01, 10.45], [0.09, 4.03, 13.24], [1.84, 2.98, 14.83], [0.11, 4.02, 16.48], [-0.01, 8.01, 7.14], [-0.01, 6.01, 8.81], [-0.01, 8.01, 10.45], [1.73, 7.09, 13.31], [0.02, 6.07, 14.91], [1.73, 7.02, 16.62], [1.72, 11.01, 7.14], [1.73, 9.01, 8.81], [1.73, 11.01, 10.45], [-0.07, 10.0, 13.36], [1.67, 9.05, 15.05], [-0.08, 9.97, 16.76], [-0.01, 14.01, 7.14], [-0.01, 12.01, 8.81], [-0.01, 14.02, 10.45], [1.64, 13.03, 13.42], [-0.09, 11.93, 15.02], [1.62, 12.91, 16.65], [1.72, 17.01, 7.14], [1.73, 15.01, 8.81], [1.73, 17.02, 10.45], [-0.08, 16.02, 13.56], [1.64, 14.98, 15.16], [-0.11, 15.93, 16.91], [-0.01, 20.01, 7.14], [-0.01, 18.01, 8.81], [-0.01, 20.02, 10.45], [1.73, 18.89, 13.57], [-0.02, 18.0, 15.29], [1.72, 18.99, 16.97], [0.99, 9.63, 33.18], [2.65, 7.81, 33.1], [2.54, 5.23, 32.66], [0.46, 2.12, 32.11], [0.88, 6.73, 31.56], [-0.58, 10.7, 31.52], [0.62, 4.36, 30.68], [2.66, 8.29, 30.59], [2.25, 2.45, 30.27], [1.12, 10.07, 29.59], [0.87, 7.26, 28.94], [2.45, 5.21, 28.88], [0.49, 2.96, 28.23], [-0.53, 11.44, 28.13], [2.68, 8.65, 27.56], [0.71, 5.73, 26.9], [1.16, 10.42, 26.48], [2.32, 3.84, 26.41], [0.91, 8.03, 25.59], [2.07, 1.45, 25.51], [2.52, 6.14, 25.1], [0.55, 3.22, 24.44], [1.16, 10.93, 23.86], [-0.72, 8.91, 23.75], [0.75, 6.67, 23.08], [2.34, 4.61, 23.09], [2.09, 1.81, 22.48], [0.98, 9.39, 21.7], [0.53, 3.58, 21.48], [2.59, 7.49, 21.23], [0.33, 1.17, 20.6], [2.28, 5.06, 20.44], [-0.69, 9.75, 19.78], [0.69, 6.6, 19.3], [0.46, 3.96, 18.91], [2.13, 2.09, 18.92], [-1.61, 20.13, 33.18], [0.05, 18.32, 33.1], [-0.06, 15.73, 32.66], [1.33, 12.63, 32.11], [1.75, 17.24, 31.56], [2.02, 0.19, 31.52], [1.49, 14.87, 30.68], [0.06, 18.8, 30.59], [-0.35, 12.96, 30.27], [-1.48, 20.57, 29.59], [1.73, 17.77, 28.94], [-0.15, 15.72, 28.88], [1.35, 13.46, 28.23], [2.07, 0.93, 28.13], [0.08, 19.16, 27.56], [1.58, 16.24, 26.9], [-1.44, 20.93, 26.48], [-0.28, 14.35, 26.41], [1.77, 18.54, 25.59], [-0.53, 11.96, 25.51], [-0.08, 16.65, 25.1], [1.42, 13.73, 24.44], [0.28, 0.42, 23.87], [0.15, 19.42, 23.77], [1.65, 17.17, 23.11], [-0.22, 15.12, 23.02], [-0.46, 12.34, 22.47], [-1.6, 19.91, 21.75], [1.48, 14.11, 21.4], [0.02, 18.02, 21.28], [1.29, 11.69, 20.57], [-0.19, 15.67, 20.37], [0.2, 20.32, 19.9], [1.67, 17.38, 19.38], [1.52, 14.71, 18.67], [-0.33, 12.83, 19.13]], "relaxed_positions_A": [[-0.01, 2.0, 7.14], [3.46, 0.0, 8.81], [-0.01, 2.01, 10.45], [1.81, 0.75, 13.43], [-1.65, 20.91, 15.19], [1.84, 1.04, 16.73], [1.72, 5.0, 7.14], [1.73, 3.0, 8.81], [1.73, 5.01, 10.45], [0.1, 3.93, 13.29], [1.85, 2.85, 14.86], [0.13, 3.96, 16.48], [-0.01, 8.01, 7.14], [-0.01, 6.01, 8.81], [-0.01, 8.01, 10.45], [1.78, 7.0, 13.26], [0.06, 6.01, 14.89], [1.8, 6.93, 16.6], [1.72, 11.01, 7.14], [1.73, 9.01, 8.81], [1.73, 11.01, 10.45], [0.01, 10.0, 13.38], [1.75, 8.95, 14.98], [0.01, 9.85, 16.71], [-0.01, 14.01, 7.14], [-0.01, 12.01, 8.81], [-0.01, 14.02, 10.45], [1.74, 12.97, 13.47], [0.01, 11.93, 15.1], [1.73, 12.81, 16.82], [1.72, 17.01, 7.14], [1.73, 15.01, 8.81], [1.73, 17.02, 10.45], [-0.02, 15.95, 13.67], [1.71, 14.84, 15.24], [-0.06, 15.9, 16.93], [-0.01, 20.01, 7.14], [-0.01, 18.01, 8.81], [-0.01, 20.02, 10.45], [1.75, 18.84, 13.65], [0.01, 17.97, 15.37], [1.75, 18.96, 17.05], [0.94, 9.66, 33.28], [2.6, 7.85, 33.2], [2.49, 5.26, 32.76], [0.41, 2.15, 32.21], [0.83, 6.76, 31.66], [-0.64, 10.73, 31.62], [0.57, 4.39, 30.78], [2.61, 8.32, 30.69], [2.2, 2.49, 30.37], [1.06, 10.1, 29.69], [0.81, 7.3, 29.04], [2.4, 5.24, 28.98], [0.44, 2.99, 28.33], [-0.58, 11.47, 28.23], [2.63, 8.68, 27.65], [0.66, 5.76, 26.99], [1.1, 10.45, 26.58], [2.27, 3.87, 26.51], [0.86, 8.06, 25.69], [2.02, 1.49, 25.61], [2.47, 6.18, 25.2], [0.5, 3.25, 24.54], [1.13, 10.99, 23.95], [-0.77, 8.95, 23.85], [0.71, 6.71, 23.18], [2.29, 4.66, 23.16], [2.07, 1.91, 22.59], [0.94, 9.47, 21.79], [0.49, 3.64, 21.54], [2.56, 7.58, 21.34], [0.3, 1.25, 20.68], [2.24, 5.16, 20.51], [-0.73, 9.86, 19.85], [0.62, 6.71, 19.41], [0.43, 4.07, 18.96], [2.11, 2.2, 19.01], [-1.66, 20.17, 33.28], [0.0, 18.35, 33.2], [-0.11, 15.77, 32.76], [1.28, 12.66, 32.21], [1.7, 17.27, 31.66], [1.96, 0.23, 31.62], [1.44, 14.9, 30.78], [0.01, 18.83, 30.69], [-0.4, 12.99, 30.37], [-1.54, 20.61, 29.69], [1.68, 17.8, 29.04], [-0.2, 15.75, 28.98], [1.3, 13.5, 28.33], [2.02, 0.96, 28.23], [0.03, 19.19, 27.65], [1.53, 16.27, 26.99], [-1.5, 20.96, 26.58], [-0.33, 14.38, 26.51], [1.72, 18.57, 25.69], [-0.58, 11.99, 25.61], [-0.13, 16.68, 25.2], [1.37, 13.76, 24.54], [0.25, 0.47, 23.95], [0.1, 19.46, 23.87], [1.61, 17.22, 23.19], [-0.27, 15.18, 23.1], [-0.5, 12.41, 22.58], [-1.65, 19.99, 21.84], [1.44, 14.17, 21.47], [-0.02, 18.1, 21.35], [1.22, 11.76, 20.66], [-0.22, 15.73, 20.44], [0.13, 20.4, 19.97], [1.62, 17.45, 19.45], [1.5, 14.78, 18.73], [-0.37, 12.85, 19.17]], "largest_force_eV_per_A": 0.058}, "run_times": ["structure search with the learned potential PET-MAD and D3 (114 atoms): 274 s on 16 vCPUs (AMD EPYC).", "r²SCAN+rVV10 relaxation of a slab in our DFT code, 7 runs (42 to 114 atoms): 49 to 1,169 s each on 16 vCPUs (Intel Xeon).", "r²SCAN+rVV10 single point of a slab in our DFT code, 7 runs (42 to 114 atoms): 64 to 442 s each on 16 vCPUs (Intel Xeon)."]}